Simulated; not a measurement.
{"property": "hyperfine couplings of a paramagnetic defect, as ESR and ENDOR would see them", "host": "α-Al₂O₃", "formula": "Al2O3", "defect": "F on a site of O next to Hf on a site of Al", "symbol": "F_O–Hf_Al", "charge": 1, "spin_S": "1/2", "method": "Every coupling is calculated by DFT, and not measured, in the plane-wave PAW program VASP 6.6.1 (a patched build), with the tensors as in Szász, Hornos, Marsman and Gali (Phys. Rev. B 88, 075202). Each is under its method's name: the screened hybrid HSE06; DD-PBE0, an unscreened hybrid with a share of 1/ε∞ = 0.322 of exact exchange (with ε∞ from r²SCAN in our DFT code); the meta-GGA r²SCAN; or the GGA PBEsol. With less exact exchange a trapped carrier tends to spread further. The cell has 190 sites, on r²SCAN's lattice from our DFT code, with the Γ point alone, a cutoff of 400 eV and the PAW files Al_GW, F, Hf_sv and O. The starting structure and the spin came from an earlier search over sites, shapes and spins, in r²SCAN and HSE06 in our DFT code. HSE06 relaxed it at that spin, aiming at forces under 0.05 eV/Å. Each method was then made self-consistent at that one structure and spin, from HSE06's orbitals. The contact term includes VASP's perturbative term for the core's polarisation at F and O, which VASP finds with a GGA's potential in every method. It leaves out the frozen core's polarisation at Al and Hf. No quadrupole coupling is given for Hf, as the field gradient there depends too much on the PAW file or on spin–orbit coupling. The calculation is scalar-relativistic, with no spin–orbit coupling, and so has no g shift and no orbital term. It has no vibrations either. Nuclear spins, moments and abundances are from EasySpin's table, after Stone (IAEA INDC(NDS)-0658 and 0650).", "lab_check": "Couplings of a host's own d metal, or of a guest like it, with spin in its d shell are hardly checked, and may be as poor as those of other transition metals. For transition-metal guests' own nuclei, the method missed its check against 28 measured couplings: HSE06's median error in a coupling's size was 39%, with 8 within 30%. DD-PBE0's was 39%, r²SCAN's 51% and PBEsol's 48%. Even the 16 d³ and d⁵ ions of V to Fe, which have little orbital moment, were all too small in size in HSE06, by 30 to 57%. The 5 d⁷ and d⁸ ions of Co, Ni and Cu, whose orbital term is left out, were all too large, by 15 to 216%. For nuclei other than transition-metal guests' own, the method passed its check against 73 measured couplings of 45 centres: HSE06's median error in a coupling's size was 7%, with 65 within 30%. DD-PBE0's was 7%, r²SCAN's 10% and PBEsol's 19%. HSE06's median error in 16 measured quadrupole couplings' sizes was 8%, and 58 of 71 centres had the point group of their source's model. Signs weren't checked, and many of the measured values were read from abstracts or from others' tables. Another 8 measured centres have no finished calculation.", "known_error": "In tests in HSE06 on a few centres, the largest coupling of the atom with the most spin changed by up to 7% in a cell twice as large (5 centres, in SiC, AlN, Si₃N₄ and HfO₂), by up to 3% with a higher cutoff and finer grids (9 centres), and by under 1% when relaxed further (10). In the first two of those tests, weaker couplings changed by up to 11% and 6%. All of those were at the Γ point. For five more centres in smaller cells of InGaZnO₄, In₂O₃ and ZnO, three of them at a mean-value point, the higher cutoff and finer grids changed none by over 4%. In narrower gaps the spin reaches further, and the errors are larger: for Se⁺ in Si, in PBEsol, 512 sites on a mesh changed the nearest Si's coupling by about 20%, and a weaker one by over a factor of two. Each PAW file was tested on a few small radicals or free ions, against all-electron X2C in PySCF in the same functional, with the coupling's operator by our own code. Each isotope below has VASP's error in a for the worst test with s-like spin, and for the worst with pure p or d spin, whose a comes from polarisation alone, where there was such a test. Those errors are percentages of the all-electron HSE06 value, and a positive one lies on the side away from zero. With p or d spin, much of r²SCAN's and PBEsol's difference from HSE06 in a is this error in the core's treatment, so b and the atoms' spins compare the functionals more fairly. The field gradients weren't tested in that way. Quadrupole couplings of B, Zn, Ga, Ge and In may be somewhat off. Searching 61 defects again, with three times the random moves, found a lower state at 7 of their 183 stable charges (4%).", "definitions": "Couplings are for H = S·A·I, with the state's whole spin S, and include the sign of the isotope's magnetic moment. The isotropic part a is the contact term. The axial part b is half of the dipolar principal value of largest size, so an axial tensor has a + 2b along its axis and a − b across it. At g = 2, 28.0 MHz splits a line by 1 mT. Vzz is the electric field gradient's principal value of largest size, and η is |Vxx − Vyy|/|Vzz|. In the methods other than HSE06, b and Vzz are from the principal values whose axes lie nearest to HSE06's. An atom's spin is the net spin, in electrons, of all the space that is nearer to it than to any other atom, so a vacancy's is shared among its neighbours. The parts by angular momentum are those within its PAW sphere, which misses much of a diffuse orbital and can take in some of a neighbour's. Places are in Å from the defect's middle. They and the axes are in the Cartesian frame of the primitive cell below. A small v is a vacancy.", "notes": ["Spin lies in the d shell of Hf. Except in high-spin d⁵ and octahedral d³, the missing orbital term can change its couplings by up to a factor of three, or even their sign.", "The quadrupole coupling of Al may be somewhat too small, through its PAW file."], "structure_in_HSE06": {"in_words": "One F lies 0.41 Å from a 4-fold site of O, with 2 Al at 1.77 to 1.96 Å and 1 Hf at 2.10 Å. One Hf lies on a 6-fold site of Al, with 5 O at 1.99 to 2.12 Å and 1 F at 2.10 Å. Those two atoms are 2.10 Å apart.", "atoms_as_element_x_y_z_spin": ["F -0.35 -0.81 0.57 0.10", "Hf 0.35 0.81 -0.57 0.54", "Al 0.59 -2.13 1.25 0.00", "Al -1.97 -0.63 1.66 0.00", "O -0.37 2.45 0.28 0.01", "O 2.23 0.65 0.30 0.04", "O 1.23 -0.49 -1.96 0.01", "O 1.15 2.14 -2.00 0.03", "O -1.09 0.82 -2.12 0.07", "O -0.99 -1.99 2.48 0.00", "Al -2.01 -0.54 -1.23 0.12", "O 1.23 -0.73 2.46 0.00", "O -2.61 -1.79 0.25 0.00"]}, "spin_on_all_atoms_by_element": {"HSE06": {"Al": 0.15, "F": 0.1, "Hf": 0.54, "O": 0.22}, "DD-PBE0": {"Al": 0.14, "F": 0.1, "Hf": 0.54, "O": 0.21}, "r²SCAN": {"Al": 0.15, "F": 0.1, "Hf": 0.52, "O": 0.22}, "PBEsol": {"Al": 0.17, "F": 0.1, "Hf": 0.49, "O": 0.24}}, "isotopes": {"¹⁹F": {"I": "1/2", "γ/2π_MHz/T": 40.078, "natural_abundance_percent": 100.0, "tests_on_radicals": {"with s-like spin": {"all_electron_a_in_HSE06_MHz": 999, "VASP's_error_percent": {"HSE06": -1, "r²SCAN": 7, "PBEsol": 0}}, "with pure p spin": {"all_electron_a_in_HSE06_MHz": 153, "VASP's_error_percent": {"HSE06": 32, "r²SCAN": 205, "PBEsol": 59}}, "VASP's_error_in_b_in_HSE06_percent": 1}}, "¹⁷⁷Hf": {"I": "7/2", "γ/2π_MHz/T": 1.728, "Q_barn": 3.37, "natural_abundance_percent": 18.6, "tests_on_radicals": {"with pure d spin": "none", "with s-like spin": {"all_electron_a_in_HSE06_MHz": 511, "VASP's_error_percent": {"HSE06": 10, "r²SCAN": 10, "PBEsol": 12}}, "VASP's_error_in_b_in_HSE06_percent": -7}}, "²⁷Al": {"I": "5/2", "γ/2π_MHz/T": 11.103, "Q_barn": 0.1466, "natural_abundance_percent": 100.0, "tests_on_radicals": {"with s-like spin": {"all_electron_a_in_HSE06_MHz": 640, "VASP's_error_percent": {"HSE06": -1, "r²SCAN": -5, "PBEsol": 0}}, "with pure p spin": {"all_electron_a_in_HSE06_MHz": -118, "VASP's_error_percent": {"HSE06": 4, "r²SCAN": 11, "PBEsol": -4}}, "VASP's_error_in_b_in_HSE06_percent": 0}}, "¹⁷O": {"I": "5/2", "γ/2π_MHz/T": -5.774, "Q_barn": -0.0256, "natural_abundance_percent": 0.038, "tests_on_radicals": {"with s-like spin": {"all_electron_a_in_HSE06_MHz": -275, "VASP's_error_percent": {"HSE06": 3, "r²SCAN": 15, "PBEsol": 6}}, "with pure p spin": {"all_electron_a_in_HSE06_MHz": -58.8, "VASP's_error_percent": {"HSE06": 5, "r²SCAN": 69, "PBEsol": 19}}, "VASP's_error_in_b_in_HSE06_percent": 2}}}, "about_the_shells": "No symmetry was imposed on the runs. The approximate point group has those of the crystal's operations that keep the nearby atoms within 0.07 Å (0.2 Å in a flexible network, if its bonds match), and the main spins and their couplings within 15%, in HSE06 or on a mesh if one was run. Spins and tensors are averaged over it, since the supercell and its k-point often have less symmetry than the defect. Where they split like nuclei by more than that, the group found is too low. A shell is the nuclei of one element that lie about as far from the defect's middle and whose principal values match within about 5% of the largest, by symmetry or by chance. Its values are their mean, and its place, neighbours and axis are those of one of them. Only the defect's own atoms, those with the most spin and the most strongly coupled are given, and none that lies nearly as close to the defect's image in the next cell. The values are for one frozen structure, whose spin can be gathered on fewer atoms than ESR finds. A real centre that hops or tunnels between like distortions shows their average, and one on another of the host's sites may differ.", "approximate_point_group": "C1", "shells": [{"nucleus": "¹⁹F", "count": 1, "role": "the defect's own", "place_Å": "-0.35 -0.81 0.57", "from_the_nearest_atom_with_the_most_spin_Å": 2.1, "neighbours": "2 Al at 1.77 to 1.96 Å and 1 Hf at 2.10 Å", "spin_on_each_atom": {"HSE06": 0.1, "DD-PBE0": 0.099, "r²SCAN": 0.102, "PBEsol": 0.103}, "spin_in_its_sphere_in_HSE06": {"s": 0.003, "p": 0.027}, "isotropic_a_MHz": {"HSE06": 314, "DD-PBE0": 307, "r²SCAN": 395, "PBEsol": 342}, "core's_part_of_a_in_HSE06_MHz": -44.6, "axial_b_MHz": {"HSE06": 80.5, "DD-PBE0": 80.0, "r²SCAN": 83.7, "PBEsol": 83.6}, "principal_values_in_HSE06_MHz": [475, 235, 233], "axis_of_b_in_HSE06": "0.60 -0.01 0.80"}, {"nucleus": "¹⁷⁷Hf", "count": 1, "role": "the defect's own and the one with the most spin in HSE06", "place_Å": "0.35 0.81 -0.57", "neighbours": "5 O at 1.99 to 2.12 Å and 1 F at 2.10 Å", "spin_on_each_atom": {"HSE06": 0.535, "DD-PBE0": 0.544, "r²SCAN": 0.523, "PBEsol": 0.491}, "spin_in_its_sphere_in_HSE06": {"s": 0.005, "p": 0.006, "d": 0.51}, "isotropic_a_MHz": {"HSE06": 10.5, "DD-PBE0": 0.94}, "axial_b_MHz": {"HSE06": -15.4, "DD-PBE0": -15.5, "r²SCAN": -12.9, "PBEsol": -15.8}, "principal_values_in_HSE06_MHz": [34.2, -20.2, 17.6], "axis_of_b_in_HSE06": "-0.57 0.62 0.55"}, {"nucleus": "²⁷Al", "count": 1, "place_Å": "-2.01 -0.54 -1.23", "from_the_nearest_atom_with_the_most_spin_Å": 2.8, "neighbours": "5 O at 1.77 to 2.03 Å", "spin_on_each_atom": {"HSE06": 0.124, "DD-PBE0": 0.12, "r²SCAN": 0.131, "PBEsol": 0.134}, "spin_in_its_sphere_in_HSE06": {"s": 0.016, "p": 0.03, "d": 0.015}, "isotropic_a_MHz": {"HSE06": 151, "DD-PBE0": 139, "r²SCAN": 172, "PBEsol": 200}, "axial_b_MHz": {"HSE06": 13.8, "DD-PBE0": 13.3, "r²SCAN": 14.7, "PBEsol": 15.0}, "principal_values_in_HSE06_MHz": [179, 137, 137], "axis_of_b_in_HSE06": "0.82 0.12 0.56", "quadrupole_coupling_eQVzz/h_MHz": {"HSE06": 5.9, "DD-PBE0": 5.91, "r²SCAN": 5.93, "PBEsol": 5.82}, "η_in_HSE06": 0.91}, {"nucleus": "¹⁷O", "count": 1, "place_Å": "-1.09 0.82 -2.12", "from_the_nearest_atom_with_the_most_spin_Å": 2.12, "neighbours": "3 Al at 1.81 to 1.96 Å and 1 Hf at 2.12 Å", "spin_on_each_atom": {"HSE06": 0.072, "DD-PBE0": 0.071, "r²SCAN": 0.074, "PBEsol": 0.074}, "spin_in_its_sphere_in_HSE06": {"s": 0.003, "p": 0.024}, "isotropic_a_MHz": {"HSE06": -24.5, "DD-PBE0": -23.4, "r²SCAN": -35.0, "PBEsol": -27.1}, "core's_part_of_a_in_HSE06_MHz": 4.37, "axial_b_MHz": {"HSE06": -8.06, "DD-PBE0": -8.04, "r²SCAN": -8.16, "PBEsol": -7.93}, "principal_values_in_HSE06_MHz": [-40.6, -17.0, -15.8], "axis_of_b_in_HSE06": "0.36 0.78 -0.51", "quadrupole_coupling_eQVzz/h_MHz": {"HSE06": 2.37, "DD-PBE0": 2.39, "r²SCAN": 2.24, "PBEsol": 2.21}, "η_in_HSE06": 0.1}, {"nucleus": "¹⁷O", "count": 1, "place_Å": "-2.57 0.68 0.22", "from_the_nearest_atom_with_the_most_spin_Å": 3.03, "neighbours": "4 Al at 1.88 to 2.04 Å", "spin_on_each_atom": {"HSE06": 0.026, "DD-PBE0": 0.026, "r²SCAN": 0.027, "PBEsol": 0.029}, "spin_in_its_sphere_in_HSE06": {"s": 0.003, "p": 0.011}, "isotropic_a_MHz": {"HSE06": -31.8, "DD-PBE0": -30.5, "r²SCAN": -35.1, "PBEsol": -39.1}, "core's_part_of_a_in_HSE06_MHz": 1.56, "axial_b_MHz": {"HSE06": -2.87, "DD-PBE0": -2.87, "r²SCAN": -3.09, "PBEsol": -2.92}, "principal_values_in_HSE06_MHz": [-37.5, -29.0, -28.8], "axis_of_b_in_HSE06": "0.87 -0.21 -0.44", "quadrupole_coupling_eQVzz/h_MHz": {"HSE06": 2.43, "DD-PBE0": 2.45, "r²SCAN": 2.33, "PBEsol": 2.26}, "η_in_HSE06": 0.24}, {"nucleus": "²⁷Al", "count": 1, "place_Å": "-1.97 2.24 -2.83", "from_the_nearest_atom_with_the_most_spin_Å": 3.55, "neighbours": "6 O at 1.81 to 1.99 Å", "spin_on_each_atom": {"HSE06": 0.005, "DD-PBE0": 0.005, "r²SCAN": 0.005, "PBEsol": 0.006}, "spin_in_its_sphere_in_HSE06": {"s": 0.002, "p": 0.002, "d": 0.001}, "isotropic_a_MHz": {"DD-PBE0": 20.0, "r²SCAN": 23.7, "PBEsol": 28.9}, "axial_b_MHz": {"HSE06": 1.31, "DD-PBE0": 1.29, "r²SCAN": 1.38, "PBEsol": 1.36}, "principal_values_in_HSE06_MHz": [24.2, 20.3, 20.2], "axis_of_b_in_HSE06": "0.70 -0.62 0.35", "quadrupole_coupling_eQVzz/h_MHz": {"HSE06": -4.6, "DD-PBE0": -4.64, "r²SCAN": -4.46, "PBEsol": -4.43}, "η_in_HSE06": 0.39}, {"nucleus": "¹⁷O", "count": 1, "place_Å": "-1.17 -2.02 -1.90", "from_the_nearest_atom_with_the_most_spin_Å": 3.48, "neighbours": "4 Al at 1.83 to 2.01 Å", "spin_on_each_atom": {"HSE06": 0.016, "DD-PBE0": 0.015, "r²SCAN": 0.017, "PBEsol": 0.018}, "spin_in_its_sphere_in_HSE06": {"s": 0.002, "p": 0.006}, "isotropic_a_MHz": {"HSE06": -17.4, "DD-PBE0": -16.3, "r²SCAN": -19.9, "PBEsol": -22.9}, "core's_part_of_a_in_HSE06_MHz": 0.86, "axial_b_MHz": {"HSE06": -1.72, "DD-PBE0": -1.69, "r²SCAN": -1.97, "PBEsol": -1.84}, "principal_values_in_HSE06_MHz": [-20.8, -15.7, -15.7], "axis_of_b_in_HSE06": "0.27 0.80 0.53", "quadrupole_coupling_eQVzz/h_MHz": {"HSE06": 2.15, "DD-PBE0": 2.15, "r²SCAN": 2.01, "PBEsol": 1.98}, "η_in_HSE06": 0.59}, {"nucleus": "²⁷Al", "count": 1, "place_Å": "2.89 -0.57 1.60", "from_the_nearest_atom_with_the_most_spin_Å": 3.61, "neighbours": "6 O at 1.84 to 2.00 Å", "spin_on_each_atom": {"HSE06": 0.004, "DD-PBE0": 0.004, "r²SCAN": 0.004, "PBEsol": 0.005}, "spin_in_its_sphere_in_HSE06": {"s": 0.002, "p": 0.002, "d": 0.001}, "isotropic_a_MHz": {"HSE06": 17.7, "DD-PBE0": 16.7, "r²SCAN": 18.3, "PBEsol": 24.2}, "axial_b_MHz": {"HSE06": 0.97, "DD-PBE0": 0.96, "r²SCAN": 0.96, "PBEsol": 1.0}, "principal_values_in_HSE06_MHz": [19.7, 16.9, 16.7], "axis_of_b_in_HSE06": "0.52 -0.55 0.66", "quadrupole_coupling_eQVzz/h_MHz": {"HSE06": -4.15, "DD-PBE0": -4.19, "r²SCAN": -3.96, "PBEsol": -3.96}, "η_in_HSE06": 0.51}], "agreement_between_methods": {"about": "Each is against HSE06. The overlap is 1 − Σ|s − s′|/Σ(|s| + |s′|) over all atoms, and is 1 where their spins are the same. The counts and the mean are over the shells above that have a principal value of 5 MHz or more in HSE06, and the mean is of the changes' sizes, in the principal value whose axis lies nearest to that of HSE06's largest.", "DD-PBE0": {"overlap_of_the_atoms'_spins": 0.99, "shells_with_the_same_sign_of_a": "8 of 8", "same_strongest_shell": true, "mean_change_in_the_largest_principal_value_percent": 8}, "r²SCAN": {"overlap_of_the_atoms'_spins": 0.98, "shells_with_the_same_sign_of_a": "8 of 8", "same_strongest_shell": true, "mean_change_in_the_largest_principal_value_percent": 15}, "PBEsol": {"overlap_of_the_atoms'_spins": 0.96, "shells_with_the_same_sign_of_a": "8 of 8", "same_strongest_shell": true, "mean_change_in_the_largest_principal_value_percent": 33}}, "host_crystal": {"space_group": "R-3c", "primitive_cell_Å": ["-4.7596 0.0000 0.0000", "2.3798 -4.1219 0.0000", "-2.3798 1.3740 4.3321"], "supercell_matrix": [[-2, -3, -1], [0, 2, -1], [3, 0, -1]], "nearest_image_Å": 12.7}, "run_times": ["a rough start in PBEsol or PBEsol+U, an HSE06 relaxation, and the couplings in HSE06 and then in the three other methods, in VASP (190 atoms): 5,688 s on 16 vCPUs (AMD EPYC)."]}